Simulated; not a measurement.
{"formula": "Hf2ON2", "space_group": "I4/mmm", "property": "pair of antisites", "of": {"defect": "N and O on each other's sites", "charge": 0}, "method": {"name": "r²SCAN supercell, relaxed in a fixed cell", "program": "dft", "known_error": "It wasn't checked against measurement; in our tests larger cells changed it by up to 0.52 eV, and may change it by more where the two atoms aren't neighbours or leave their sites."}, "notes": ["Two nearby atoms of unlike elements, from among N and O, were exchanged in a supercell of 60 atoms that repeats every 10.9 Å, and all atoms were relaxed in the fixed cell.", "Only the neutral defect was calculated, though in a crystal with a gap a charged one may cost less.", "The values leave out spin–orbit coupling.", "The remaining notes are on the crystal's structure and ground state.", "The gap in r²SCAN is typically 20 to 30% too narrow, by our tests."], "caution": "Some of these results are doubtful; see the notes after them.", "values": {"energy_to_exchange_two_nearby_atoms_eV": 1.36}, "structure": {"cell": {"a": 3.991, "c": 10.852}, "sites": [["Hf", "4e", 0, 0, 0.179], ["O", "2a", 0, 0, 0], ["N", "4d", 0, 0.5, 0.25]], "relaxed_in": "r²SCAN", "starting_structure": "a calculated one from the Open Quantum Materials Database"}, "ground_state": {"method": "r²SCAN", "program": "dft", "energy_above_hull_meV_per_atom": 46, "magnetic_order": "none"}, "notes_on_the_results": {"notes": ["The pair is N–O (3.37 Å), whose exchange takes 1.36 eV.", "The mean distance to the atoms that were nearest to each site goes from 2.14 to 2.19 Å with O on N's site (4 Hf) and from 1.94 to 1.92 Å with N on O's site (2 Hf).", "The crystal's gap in r²SCAN is 2.35 eV, and the swap leaves no level deep in it, and no free electrons or holes.", "A learned potential (PET-OMat) gave DFT its first guess, and found no other low minimum by pushing the atoms around this pair, leaving aside any in which it goes back. The relaxation kept any symmetry that the pair has, which may be all that stops its atoms from going back.", "The remaining notes are on the crystal's structure and ground state.", "The crystal's relaxation began in space group C2/m with 5 atoms in the primitive cell, and ended within 0.03 Å of the higher symmetry of space group I4/mmm.", "The crystal lies 46 meV per atom above another structure of this formula, one from the Materials Project in space group P1."]}, "run_times": {"this_property": ["The learned potential PET-OMat, relaxations of a supercell with an antisite pair (60 atoms, 1 defect position): 38 s on 16 vCPUs (AMD EPYC).", "r²SCAN relaxation in a fixed cell, 2 runs (60 atoms, 8 k-points): 24 s (4 steps) and 38 s (5 steps) on 16 vCPUs (AMD EPYC).", "r²SCAN single point, 3 runs (60 atoms): from 47 s (16 k-points) to 51 s (8 k-points, spin-polarised) on 16 vCPUs (AMD EPYC), summing to 2.4 min.", "r²SCAN single point, 2 runs (5 atoms): 6 s (96 k-points) and 7 s (192 k-points) on 4 vCPUs (AMD EPYC).", "Together these used 66 vCPU-minutes.", "Its runs, timed or not, include those on the perfect crystal."]}}